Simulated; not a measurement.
{"step": "Ti(CH3CH(CH3)O)2* → Ti(CH3CH(CH2)O)(CH3CH(CH3)O)* + H*", "face": "Ti₅Si₃(0001)", "about": "Part of a network of reactions for the thermal atomic layer deposition of Ti5Si3 on itself. The slab was cut from the crystal at rev-vdW-DF2's lattice (a = 7.444, c = 5.105 Å), and is 7.7 Å thick, with its lowest 53% of atoms held and Si and Ti outermost. In rev-vdW-DF2 it had the lowest surface energy of 13 endings of 3 low-index faces that aren't polar, each in its smallest cell, at chemical potentials midway between those of the film's equilibria with its two neighbouring solids. It's a magnet in rev-vdW-DF2, with up to 0.3 μB on an atom, and the learned potentials that proposed its structures take no spin. In rev-vdW-DF2's tests of this slab with Cl, CO and an adatom, a finer k-mesh than the energies' moved an energy of adsorption by up to 0.005 eV (0.2%), and more held layers by 0.08 eV (3.8%), where the percentages are of those energies' mean size. The moments lie in the slab's held underside, and the calculated crystal has none. They vary by a few μB a cell with the method and the k-mesh, at little cost in energy. r²SCAN+rVV10 would make the clean slab a stronger magnet, and 10 meV an atom lower than without spin, but that state isn't used.", "method": "Plane-wave PAW DFT in our DFT code. rev-vdW-DF2 made the structures and vibrations, from starts that learned potentials proposed, and r²SCAN+rVV10, optB88-vdW and RPBE are single points on those structures. optB88-vdW is close kin to rev-vdW-DF2, so their agreement shows little, and RPBE has no dispersion, so it binds large fragments too weakly. A star marks what is adsorbed. Each fragment is alone in its cell on a clean face, where a film that grows is crowded and rough. Energies are electronic, with no zero-point energy unless they say so. The slab is Ti54Si36, with its lowest 48 atoms held, in a cell of 1.44 nm² by 25 Å, with a dipole correction. Its k-mesh is 2×2 shifted for structures and 3×3 shifted for energies, which are extrapolated from a Gaussian smearing of 0.2 eV. Each energy had a search for lower electronic states. rev-vdW-DF2's also tested for a magnet, and the other methods have spin only where it found one. Wavenumbers are with the slab held still, so by the reduced mass the stretch of a bond to one of its atoms is too low, by up to about half where that atom is much the lighter. Reactants and products are each at their lowest found, and apart, from runs that aren't among those timed here. Atoms count as bonded within 1.22 times the sum of their covalent radii plus 0.1 Å, and hollows of different stacking aren't told apart.", "search": "The learned potential PET-MAD began 18 scans and 40 guesses with the bonds half made, and refined the lowest, which it also tried at 24 other places. Another learned potential climbed from 32 copies of the lowest tops. DFT tried 4 of the lowest paths, and a lower one may exist. Moves between sites and conformers are taken to be faster than the step. One calculator jumped between all these structures, which is the likely cause of any warning on its trajectory's energy.", "known_errors": ["Against 15 barriers of small molecules on Ru, Rh, Ir and NiAl, derived from measurements (three are those of functionals that match molecular beams, one of them RPBE), the mean absolute error was 0.41 eV (46% of the mean size) in rev-vdW-DF2, 0.50 (55%) in r²SCAN+rVV10, 0.35 (39%) in optB88-vdW and 0.16 (18%) in RPBE. On average rev-vdW-DF2 put the 7 from the gas 0.56 eV (77%) too low, the 5 splittings on the surface 0.29 eV (31%) too low and the 3 recombinations 0.28 eV (22%) too high. In rev-vdW-DF2, 29 differences between them of over 0.2 eV (0.87 on average) were 58% off, and 86% had the right sign. So rev-vdW-DF2 missed our pass mark (0.2 eV and 25%, with differences under 50% off and 85% right in sign). RPBE met it. Trends between faces are barely tested. No measured case had a halogen, a precursor or a large ligand, or was on Mo or a silicide.", "In all 26 whole reactions that were checked against tabulated enthalpies (of metal halides, carbonyls and RuO₄), all four methods put the way from the gaseous precursor to the film too far uphill, by a mean 1.6 to 1.9 eV a molecule (47% to 57% of the mean size). Their spread doesn't show this error, and how it's shared among the steps is unknown.", "A random 162 steps were searched again on PET-MAD alone, about three times as hard and from another seed. In rev-vdW-DF2 its top was over 0.1 eV lower (about 14% of a typical barrier) in 24, and that much higher in 11. Only 10 of the lower ones were converged saddles that lead to the products, and those were at most 0.5 eV lower.", "As a test of the program alone, VASP made r²SCAN+rVV10 single points on the same structures for 1099 steps of smaller fragments without spin. Its barriers differed from our DFT code's by a mean 0.004 eV (0.6% of their mean size), and by at most 0.03."], "outcome": "The top is a saddle that was converged on DFT's forces, with a negative curvature along its mode. DFT relaxations from its two sides gave the structures before and after it. Those could stop at 0.05 eV/Å, so either may be a shelf and no true minimum.", "top_above_the_reactants_eV": {"rev-vdW-DF2": 0.53, "r²SCAN+rVV10": 0.52, "optB88-vdW": 0.6, "RPBE": 0.85, "range": "0.33 eV, 53% of their mean size (0.08 eV without RPBE)"}, "reaction_energy_eV": {"rev-vdW-DF2": -1.59, "r²SCAN+rVV10": -1.72, "optB88-vdW": -1.5, "RPBE": -1.03, "range": "0.69 eV, 47% of their mean size (0.22 eV without RPBE)", "signs": "agree"}, "rates": {"about": "By transition-state theory, at kT/h over the highest in free energy of the top and the two sides, with no tunnelling, diffusion or count of equivalent paths. Where two fragments meet, a constant is per site, and is to be multiplied by both coverages. The adsorbate's atoms vibrate harmonically on a rigid slab, with imaginary modes and those under 50 cm⁻¹ raised to that, which understates the entropy of what is loosely bound.", "°C": [200, 300, 400], "forward": {"rev-vdW-DF2_zero_point_change_to_the_top_eV": -0.18, "rev-vdW-DF2_prefactor_over_the_top_at_300_°C_per_s": "8.1e+11", "log10_rate_constant_per_s": {"rev-vdW-DF2": [8.2, 8.9, 9.3], "r²SCAN+rVV10": [8.2, 8.9, 9.4], "optB88-vdW": [7.3, 8.2, 8.8], "RPBE": [4.7, 6.0, 6.9], "range": [3.5, 2.9, 2.5], "range_without_RPBE": [0.9, 0.7, 0.6]}}, "backward": {"rev-vdW-DF2_zero_point_change_to_the_top_eV": -0.04, "rev-vdW-DF2_prefactor_over_the_top_at_300_°C_per_s": "2.3e+13", "log10_rate_constant_per_s": {"rev-vdW-DF2": [-8.9, -4.9, -2.1], "r²SCAN+rVV10": [-10.2, -6.0, -3.1], "optB88-vdW": [-8.7, -4.8, -2.0], "RPBE": [-6.4, -2.9, -0.4], "range": [3.8, 3.1, 2.7], "range_without_RPBE": [1.5, 1.2, 1.1]}}}, "in_rev-vdW-DF2": {"apart": {"Ti(CH3CH(CH3)O)2*": "Ti to 3 Si and 3 Ti; O to 1 Ti (×2)", "Ti(CH3CH(CH2)O)(CH3CH(CH3)O)*": "Ti to 3 Si and 3 Ti; C to 3 Ti; H to 1 Ti; C to 1 Ti; O to 1 Ti (×2)", "H*": "H to 3 Ti"}, "along_the_path": {"before": {"eV_against_the_top_on_the_structures_mesh": -0.53, "parting_C8–H11_Å": 1.1, "bonded": "Ti to 3 Si and 3 Ti; O to 1 Ti (×2)"}, "top": {"eV_against_the_top_on_the_structures_mesh": 0.0, "parting_C8–H11_Å": 1.46, "bonded": "Ti to 3 Si and 3 Ti; C to 1 Ti; H to 1 Ti; O to 1 Ti (×2)"}, "after": {"eV_against_the_top_on_the_structures_mesh": -0.94, "parting_C8–H11_Å": 2.49, "bonded": "Ti to 3 Si and 4 Ti; C to 1 Ti; H to 3 Ti; O to 1 Ti (×2)"}}, "at_the_top": {"bonds_to_the_slab_Å": {"Ti1–Si(s)": [2.58, 2.82, 2.83], "Ti1–Ti(s)": [2.6, 2.95, 2.99], "C8–Ti(s)": [2.33], "H11–Ti(s)": [1.86], "O12–Ti(s)": [2.06], "O23–Ti(s)": [2.03]}, "own_bonds_Å": {"C2–C6": 1.52, "C6–C8": 1.53, "Ti1–O12": 2.0, "C6–O12": 1.46, "C13–C17": 1.52, "C17–C19": 1.52, "Ti1–O23": 2.01, "C17–O23": 1.45}, "bader_charge_e": -0.54, "bader_charges_e": {"Ti1": 1.32, "C2": 0.03, "C6": 0.46, "C8": -0.25, "O12": -1.15, "C13": 0.02, "C17": 0.47, "C19": -0.01, "O23": -1.16}, "work_function_eV": {"clean": 4.54, "with_it": 3.56}, "d_band_centre_of_the_bonded_atoms_when_clean_eV": 1.02, "moment_of_the_cell_μB": {"clean": 2.07, "with_it": 1.06}, "largest_move_of_a_slab_atom_Å": 0.29, "wavenumbers_cm-1": "1149i 56 63 68 74 112 133 139 163 173 199 215 235 239 241 285 291 303 340 389 393 467 512 517 585 613 800 814 838 880 897 910 916 949 982 1057 1082 1087 1120 1147 1156 1267 1297 1299 1317 1340 1352 1359 1367 1419 1428 1430 1441 1442 1455 1509 2820 2845 2879 2880 2933 2937 2956 3001 3005 3006 3012 3012 3021", "structure_Å": "Ti1 0.00 0.00 1.31; C2 -2.32 2.65 3.67; H3 -2.22 3.39 4.48; H4 -3.15 2.94 3.02; H5 -2.55 1.67 4.11; C6 -1.03 2.58 2.86; H7 -0.19 2.28 3.52; C8 -0.70 3.92 2.20; H9 -1.09 4.76 2.79; H10 0.39 4.05 2.07; H11 -1.66 3.82 1.10; O12 -1.18 1.51 1.87; C13 0.27 -3.40 3.83; H14 0.07 -4.26 3.18; H15 0.95 -3.72 4.64; H16 -0.68 -3.06 4.28; C17 0.91 -2.28 3.03; H18 1.86 -2.62 2.58; C19 1.16 -1.01 3.85; H20 1.66 -0.24 3.23; H21 1.85 -1.21 4.68; H22 0.22 -0.62 4.26; O23 0.03 -1.91 1.94; Ti(s) 0.22 -0.01 -1.28; Ti(s) -1.89 1.90 -0.02; Ti(s) -0.26 -2.67 0.08; Si(s) -1.97 -0.78 -0.16; Si(s) 0.70 2.25 -0.23; Si(s) 2.08 -1.35 -0.06; Ti(s) -0.40 4.60 -0.01"}}, "doubts": ["Some of these results are doubtful; see the notes after them."], "notes_on_the_results": {"doubts": ["Ti(CH3CH(CH3)O)2* has no spin in r²SCAN+rVV10, which would make the slab a stronger magnet. Its energy includes rev-vdW-DF2's change with spin less the clean slab's, of -0.02 eV.", "Ti(CH3CH(CH3)O)2* had the program's warning on its electronic state: unconfirmed state.", "Ti(CH3CH(CH2)O)(CH3CH(CH3)O)* has no spin in r²SCAN+rVV10, which would make the slab a stronger magnet. Its energy includes rev-vdW-DF2's change with spin less the clean slab's, of -0.04 eV.", "Ti(CH3CH(CH2)O)(CH3CH(CH3)O)* had the program's warning on its electronic state: unconfirmed state.", "H* has no spin in r²SCAN+rVV10, which would make the slab a stronger magnet. Its energy includes rev-vdW-DF2's change with spin less the clean slab's, of -0.03 eV.", "H* had the program's warning on its electronic state: changed order, unconfirmed state.", "The top has no spin in r²SCAN+rVV10, which would make the slab a stronger magnet. Its energy includes rev-vdW-DF2's change with spin less the clean slab's, of -0.02 eV.", "The top had the program's warning on its electronic state: changed order, unconfirmed state."]}, "run_times": ["a search for a fragment's poses with the learned potential PET-MAD (113 atoms): 1,295 s on 16 vCPUs (AMD EPYC).", "a search for a step's saddles with the learned potential PET-MAD (113 atoms): 1,116 s on 16 vCPUs (AMD EPYC).", "rev-vdW-DF2 search for a saddle and its ends in our DFT code, with the learned potential PET-MAD choosing the steps, 2 runs (113 atoms): 2,089 to 4,111 s each on 16 vCPUs (AMD EPYC).", "rev-vdW-DF2 relaxation of a slab in our DFT code (90 atoms): 360 s on 16 vCPUs (AMD EPYC).", "rev-vdW-DF2 single point on a slab in our DFT code, with a search for lower electronic states, 4 runs (90 to 113 atoms): 38 to 9,352 s each on 16 vCPUs (AMD EPYC, Intel Xeon).", "r²SCAN+rVV10 single point on a slab in our DFT code, with a search for lower electronic states, 2 runs (90 to 113 atoms): 334 to 406 s each on 16 vCPUs (Intel Xeon).", "optB88-vdW single point on a slab in our DFT code, with a search for lower electronic states (90 atoms): 889 s on 16 vCPUs (AMD EPYC).", "RPBE single point on a slab in our DFT code, with a search for lower electronic states (90 atoms): 1,175 s on 16 vCPUs (AMD EPYC).", "searches for saddles and their ends with a learned potential, and not DFT (113 atoms): 34 s on one shared H100.", "rev-vdW-DF2 single point on a slab in our DFT code, with a search for lower electronic states (113 atoms): 773 s on 32 vCPUs (AMD EPYC).", "optB88-vdW single point on a slab in our DFT code, with a search for lower electronic states (113 atoms): 610 s on 32 vCPUs (Intel Xeon).", "RPBE single point on a slab in our DFT code, with a search for lower electronic states (113 atoms): 586 s on 32 vCPUs (AMD EPYC).", "rev-vdW-DF2 force constants of an adsorbate by finite differences in our DFT code, 4 runs (113 atoms): 1,637 to 4,279 s each on 16 vCPUs (AMD EPYC, Intel Xeon)."]}